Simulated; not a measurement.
{"material": "amorphous Y₆₈Hf₃₂ oxide", "family": "amorphous high-κ oxides", "design": {"base": "Y", "second": "Hf", "second_percent": 32, "third": null, "third_percent": 0, "fourth": null, "fourth_percent": 0, "nitrogen": 0}, "nominal_atomic_percent": {"Hf": 12.03, "O": 62.41, "Y": 25.56}, "method": "One cell of this glass, which learned potentials quenched from the melt and DFT then relaxed. One cell's values scatter about the glass's. Springs kept the hot anions from pairing. So fast a quench leaves more disorder than a real glass has, and the composition may really crystallise or unmix. VASP then calculated the cells in r²SCAN+rVV10 at one k-point, without spin. A cell counts as relaxed if no force is over 0.15 eV/Å. A learned potential proposes how the ions follow a strain or a field, and directions in which it slides are pinned. That can leave one cell's modulus a fifth too high. The moduli are Voigt's averages, an upper bound. Neighbours are counted within 1.32 times the cation's usual distance to its three nearest anions, and their means are over the cations. The mean bond length averages each kind of bond's median. The formation energy is from the elements' crystals and molecules, whose runs had their own cutoff and k-meshes, with no correction. The electrons' responses are plain r²SCAN's. The spectrum is of independent electrons on a finer mesh, with the empty bands raised by HSE06's shift. Tauc's line is fitted where α is 30,000 to 200,000 per cm, and no gap is given where it ends well below the cells' lowest transitions. The index is at 633 nm, from ε∞ in a finite field, with that spectrum's dispersion.", "check_against_measurements": {"summary": "Against measurements on dense films and bulk glasses of oxides and oxynitrides, this method's mean error, and its root-mean-square error in a change, were: density 1% low and 5% (45 cases); Young's modulus 18% low and 21% (29 cases); index 1% high and 3% (34 cases); dielectric constant κ 3% low and 37% (76 cases); Tauc gap 13% low and 23% (31 cases, and 1 with no value). Over amorphous materials of all sorts, they were 1% high and 2% for 50 bond lengths, and 1% high and 13% for 53 coordination numbers. No formation energy or thermal conductivity was compared.", "properties": {"density": {"bar": "met", "least_change_taken_as_resolved": "12%"}, "Young's modulus": {"bar": "missed, with an error in a change of 21% (23% among films), against a bar of 11% and 64% for predicting no change", "least_change_taken_as_resolved": "26%"}, "refractive index": {"bar": "missed, with an error in a change of 4.1% among films, against a bar of 3.5% and 19% for predicting no change", "least_change_taken_as_resolved": "7%"}, "dielectric constant κ": {"bar": "missed, with an error in a change of 37% (45% among films), against a bar of 15% and 90% for predicting no change", "least_change_taken_as_resolved": "57%"}, "Tauc gap": {"bar": "missed, with an error in a change of 23%, against a bar of 9% and 39% for predicting no change", "least_change_taken_as_resolved": "26%"}, "mean bond length": {"bar": "missed, with an error in a change of 2.7% among films, against a bar of 2% and 22% for predicting no change", "least_change_taken_as_resolved": "4%"}, "mean coordination number": {"bar": "missed, with an error in a change of 13% (15% among films), against a bar of 10% and 69% for predicting no change", "least_change_taken_as_resolved": "17%"}}}, "atoms_in_the_cell": {"Hf": 12, "O": 63, "Y": 26}, "density_g_per_cm3": 6.508, "youngs_modulus_gpa": 132.52, "mean_coordination": 6.342, "mean_bond_length_angstrom": 2.24, "formation_energy_ev_per_atom": -3.8, "static_dielectric_constant": 18.041, "refractive_index": 2.017, "tauc_gap_ev": 5.144, "bulk_modulus_gpa": 120.019, "shear_modulus_gpa": 50.35, "electronic_dielectric_constant": 3.95, "hse06_gap_between_levels_at_gamma_ev": 4.705, "failures": [], "structure_from_the_learned_potential": {"cubic_cell_side_angstrom": 11.188, "positions_angstrom": {"Hf": [[6.203, 2.231, 10.379], [10.691, 0.764, 3.315], [0.707, 7.077, 4.673], [1.283, 2.94, 8.238], [5.547, 10.064, 5.494], [7.884, 7.388, 6.185], [1.766, 7.785, 10.004], [0.056, 4.866, 10.683], [5.254, 4.631, 2.132], [9.192, 0.409, 0.362], [6.965, 4.435, 7.578], [2.377, 6.154, 1.67]], "O": [[0.724, 6.708, 0.482], [5.368, 0.429, 9.271], [9.113, 7.569, 0.924], [10.738, 3.872, 8.898], [6.702, 3.945, 3.394], [1.453, 0.12, 3.47], [0.121, 8.272, 8.355], [1.506, 5.461, 3.442], [2.602, 9.538, 9.164], [1.232, 5.917, 9.317], [3.177, 7.64, 0.313], [4.248, 6.479, 2.546], [9.071, 11.138, 7.671], [10.517, 1.106, 10.179], [7.887, 8.216, 8.255], [4.339, 4.701, 4.292], [0.342, 9.171, 10.806], [1.896, 3.379, 10.081], [5.003, 8.581, 6.764], [1.066, 8.908, 5.594], [7.686, 3.588, 9.291], [9.597, 4.497, 0.815], [3.8, 4.772, 0.602], [9.008, 1.881, 4.083], [11.138, 2.238, 6.862], [0.571, 2.579, 4.236], [7.178, 7.008, 4.369], [6.609, 6.177, 1.387], [6.218, 6.23, 6.751], [8.673, 5.342, 6.834], [2.631, 4.124, 7.502], [4.379, 10.087, 1.677], [2.764, 6.811, 5.577], [3.438, 10.495, 5.616], [10.356, 7.36, 3.447], [3.426, 7.096, 8.7], [8.206, 2.685, 6.709], [9.399, 4.602, 3.588], [5.583, 3.323, 6.745], [3.278, 2.251, 5.557], [7.848, 1.141, 9.954], [6.1, 0.596, 4.304], [10.081, 10.565, 1.955], [9.907, 7.5, 6.056], [1.714, 7.967, 2.86], [2.281, 0.525, 0.03], [6.008, 5.541, 9.311], [0.342, 5.308, 5.843], [6.588, 3.611, 0.678], [2.126, 1.079, 8.026], [1.357, 4.324, 1.08], [7.61, 9.45, 5.72], [9.639, 6.049, 9.761], [4.407, 2.639, 2.52], [7.564, 1.064, 1.408], [5.675, 8.878, 10.403], [8.537, 9.993, 10.629], [10.302, 2.008, 1.73], [4.957, 8.845, 3.936], [10.371, 11.093, 5.144], [4.731, 3.031, 9.307], [6.154, 0.275, 6.879], [4.799, 1.356, 0.331]], "Y": [[4.419, 1.615, 7.62], [8.281, 3.017, 2.253], [10.661, 6.094, 7.746], [8.495, 6.432, 2.764], [10.317, 9.511, 6.628], [0.018, 3.951, 2.645], [1.6, 0.924, 5.586], [9.302, 2.099, 8.57], [5.22, 8.005, 1.265], [4.094, 10.527, 10.641], [4.916, 6.756, 4.849], [7.77, 5.281, 10.802], [2.795, 8.59, 6.992], [7.23, 10.482, 8.813], [8.151, 0.632, 5.685], [5.593, 0.665, 2.19], [9.537, 8.226, 10.033], [10.941, 8.512, 1.713], [1.02, 11.029, 9.741], [2.413, 4.392, 5.287], [9.822, 3.607, 5.527], [2.91, 2.518, 0.675], [3.594, 4.932, 9.413], [5.613, 7.535, 8.639], [2.897, 9.677, 3.468], [5.293, 2.774, 4.674]]}}, "structure_relaxed_by_dft": {"cubic_cell_side_angstrom": 11.17, "positions_angstrom": {"Hf": [[6.197, 2.225, 10.372], [10.666, 0.758, 3.309], [0.701, 7.067, 4.662], [1.261, 2.918, 8.235], [5.548, 10.051, 5.49], [7.887, 7.358, 6.184], [1.77, 7.771, 9.986], [0.053, 4.865, 10.668], [5.242, 4.632, 2.145], [9.191, 0.436, 0.36], [6.952, 4.427, 7.57], [2.368, 6.151, 1.665]], "O": [[0.71, 6.703, 0.472], [5.376, 0.447, 9.268], [9.084, 7.555, 0.905], [10.709, 3.879, 8.868], [6.696, 3.938, 3.401], [1.436, 0.091, 3.462], [0.152, 8.25, 8.339], [1.503, 5.447, 3.435], [2.614, 9.528, 9.146], [1.245, 5.902, 9.309], [3.178, 7.621, 0.311], [4.233, 6.482, 2.551], [9.065, 11.113, 7.669], [10.522, 1.132, 10.144], [7.883, 8.19, 8.235], [4.349, 4.707, 4.289], [0.362, 9.166, 10.795], [1.862, 3.374, 10.068], [4.994, 8.551, 6.738], [1.065, 8.912, 5.566], [7.658, 3.573, 9.286], [9.576, 4.5, 0.824], [3.8, 4.768, 0.611], [8.985, 1.865, 4.065], [11.107, 2.223, 6.844], [0.545, 2.55, 4.215], [7.18, 6.991, 4.361], [6.593, 6.162, 1.389], [6.211, 6.216, 6.737], [8.665, 5.34, 6.832], [2.611, 4.099, 7.497], [4.348, 10.063, 1.669], [2.753, 6.821, 5.55], [3.446, 10.479, 5.607], [10.333, 7.335, 3.426], [3.419, 7.09, 8.673], [8.168, 2.694, 6.692], [9.389, 4.581, 3.584], [5.547, 3.324, 6.763], [3.267, 2.254, 5.542], [7.854, 1.141, 9.949], [6.106, 0.601, 4.308], [10.034, 10.542, 1.951], [9.914, 7.478, 6.033], [1.701, 7.949, 2.846], [2.278, 0.541, 0.012], [6.0, 5.529, 9.286], [0.346, 5.289, 5.824], [6.57, 3.611, 0.688], [2.111, 1.058, 7.998], [1.359, 4.331, 1.071], [7.61, 9.424, 5.714], [9.628, 6.038, 9.742], [4.396, 2.642, 2.526], [7.54, 1.06, 1.394], [5.681, 8.873, 10.383], [8.566, 9.986, 10.601], [10.272, 1.993, 1.706], [4.984, 8.847, 3.907], [10.348, 11.065, 5.133], [4.678, 3.016, 9.344], [6.138, 0.268, 6.879], [4.801, 1.341, 0.352]], "Y": [[4.392, 1.616, 7.622], [8.259, 3.008, 2.248], [10.663, 6.076, 7.733], [8.481, 6.407, 2.745], [10.293, 9.494, 6.616], [0.02, 3.936, 2.63], [1.586, 0.919, 5.577], [9.285, 2.099, 8.55], [5.219, 8.001, 1.28], [4.09, 10.513, 10.625], [4.926, 6.765, 4.845], [7.753, 5.286, 10.784], [2.782, 8.595, 6.98], [7.227, 10.461, 8.822], [8.139, 0.627, 5.679], [5.58, 0.643, 2.201], [9.535, 8.215, 10.005], [10.917, 8.512, 1.71], [1.015, 11.006, 9.714], [2.42, 4.401, 5.284], [9.806, 3.602, 5.51], [2.932, 2.526, 0.661], [3.569, 4.927, 9.398], [5.6, 7.523, 8.621], [2.888, 9.649, 3.478], [5.29, 2.767, 4.678]]}}, "run_times": ["melt and quench on the learned potential PET-MAD-S 1.6 (with VASP's single points, to correct its pressure), 6 runs (96 to 101 atoms): 7,903 to 11,264 s each on 4 vCPUs (AMD EPYC).", "r²SCAN+rVV10 relaxation in VASP, 6 runs (96 to 101 atoms): 397 to 962 s each on 16 vCPUs (AMD EPYC).", "r²SCAN response to a field in VASP, 4 runs (96 to 101 atoms): 1,658 to 2,111 s each on 16 vCPUs (AMD EPYC).", "r²SCAN+rVV10 force constants in VASP, 4 runs (96 to 101 atoms): 628 to 853 s each on 16 vCPUs (AMD EPYC, Intel Xeon).", "r²SCAN+rVV10 elastic constants in VASP, 6 runs (96 to 101 atoms): 725 to 2,015 s each on 16 vCPUs (AMD EPYC, Intel Xeon).", "HSE06 levels in VASP, 4 runs (96 to 101 atoms): 309 to 547 s each on 16 vCPUs (AMD EPYC).", "r²SCAN optical spectrum in VASP, 4 runs (96 to 101 atoms): 574 to 829 s each on 16 vCPUs (AMD EPYC, Intel Xeon)."]}